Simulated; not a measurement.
{"formula": "ScTaRu", "space_group": "I4/mmm", "property": "electric field gradients and quadrupole couplings", "method": {"name": "r²SCAN", "program": "dft", "known_error": "In our tests on 74 crystals, 83 quadrupole couplings of various elements lay typically 10% from the measured ones, and within 25% four times in five, though small ones can be far off."}, "notes": ["The gradients are for atoms at rest. Vzz is the tensor's principal value of largest size. A coupling is the size of eQVzz/h, for the isotope's tabulated quadrupole moment Q (Stone, IAEA, INDC(NDS)-0833, 2021).", "Spin–orbit coupling is left out, which can move the gradients at and beside Ta. In our tests it moved some heavy elements' by next to nothing, and Bi's in Bi₂Se₃ by over half."], "caution": "Some of these results are doubtful; see the notes after them.", "structure": {"cell": {"a": 3.121, "c": 23.688}, "sites": [["Sc", "4e", 0, 0, 0.0741], ["Ta", "4e", 0, 0, 0.2107], ["Ru", "4e", 0, 0, 0.3541]], "relaxed_in": "r²SCAN", "starting_structure": "a calculated one from the Alexandria database"}, "values": {"sites": {"Sc": {"Vzz_1e21_V_per_m2": 0.44, "asymmetry": 0.0, "Vzz_axis": "along c", "isotope": "45Sc", "quadrupole_coupling_size_MHz": 2.36, "highest_NQR_line_MHz": 0.506}, "Ta": {"Vzz_1e21_V_per_m2": 4.61, "asymmetry": 0.0, "isotope": "181Ta", "quadrupole_coupling_size_MHz": 353, "highest_NQR_line_MHz": 75.7}, "Ru": {"Vzz_1e21_V_per_m2": -0.93, "asymmetry": 0.0, "isotope": "101Ru", "quadrupole_coupling_size_MHz": 10.4, "highest_NQR_line_MHz": 3.12}}}, "ground_state": {"method": "r²SCAN", "program": "dft", "energy_above_hull_meV_per_atom": 78, "magnetic_order": "none"}, "notes_on_the_results": {"notes": ["At Ta and Ru, a coarser mesh of k-points may change the gradient by up to a quarter, or by 0.04 × 10²¹ V/m² where it is small."]}, "run_times": {"this_property": ["r²SCAN single point with electric field gradients (6 atoms, 3,872 k-points): 14 s on 16 vCPUs (Intel Xeon).", "r²SCAN single point with electric field gradients (6 atoms, 1,600 k-points): 24 s on 4 vCPUs (Intel Xeon).", "Together these used 5.3 vCPU-minutes."]}}